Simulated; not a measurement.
{"formula": "Li4BiGaO6", "space_group": "C2", "property": "orbital make-up of the electronic states", "method": {"name": "r²SCAN, with Löwdin's projections of the states", "program": "our DFT code", "known_error": "In our tests on 61 crystals, our DFT code and VASP agreed within 0.05 eV on a centre and 1 point on a share nine times in ten, but another choice of orbitals often changes a share by 10 to 60% of itself, and typically moves a centre by 0.1 eV, or by 0.3 for an early metal's d and 0.7 for a metal's p."}, "notes": ["Our DFT code projects the states on free atoms' orbitals, made orthogonal by Löwdin's method, and our own script averages over energy, so counts and shares are approximate.", "A shell's centre is the mean energy of the middle 80% of its filled states, over all its element's atoms, and its marks are the means around their 10% and 90% points. Its count includes its share of the bonds, so a formally empty shell has one too.", "What a shell has below the lowest energy that is counted, as in the 2s bands of N, O and F, is left out, so its count can be short.", "Energies are from the valence-band top, and states are counted down to −12 eV, or −17 for Bi 6s and Ga 4s. A shell may have gaps between its marks, so its centre is a mean and needn't be a level. Weight in a distant band can pull a mark far out, and the centre too.", "The shares of the highest filled and the lowest empty state are means over any states that are degenerate with them. Those within 0.3 eV can differ, since a flatter band nearby can outweigh that state.", "The rest of the states lies in shells that aren't named, such as most elements' outer s, or in no orbital, as between the atoms. Most metals' empty p shells aren't projected on, so their neighbours' counts and shares take in part of that weight.", "These states are calculated without spin–orbit coupling, which would split Bi 6p.", "The remaining notes are on the crystal's structure and ground state.", "The gap in r²SCAN is typically 20 to 30% too narrow, by our tests."], "structure": {"cell": {"a": 5.221, "b": 9.092, "c": 5.181, "beta": 109}, "sites": [["Li", "2a", 0, 0, 0], ["Li", "2a", 0, 0.3188, 0], ["Li", "2a", 0, 0.6851, 0], ["Li", "2b", 0, 0.1646, 0.5], ["Bi", "2b", 0, 0.4986, 0.5], ["Ga", "2b", 0, 0.8321, 0.5], ["O", "4c", 0.2254, 0.6715, 0.7366], ["O", "4c", 0.2387, 0.8371, 0.2661], ["O", "4c", 0.2416, 0.9851, 0.7335]], "relaxed_in": "r²SCAN", "starting_structure": "a calculated one from the Open Quantum Materials Database"}, "values": {"filled_shells": {"Bi 6s": {"electrons_per_atom": 1.0, "centre_eV": -8.22, "lower_mark_eV": -8.4, "upper_mark_eV": -7.9}, "Bi 6p": {"electrons_per_atom": 1.1, "centre_eV": -3.64, "lower_mark_eV": -4.4, "upper_mark_eV": -1.9}, "Ga 4s": {"electrons_per_atom": 0.5, "centre_eV": -4.87, "lower_mark_eV": -6.9, "upper_mark_eV": -4.6}, "Ga 4p": {"electrons_per_atom": 0.7, "centre_eV": -3.0, "lower_mark_eV": -4.3, "upper_mark_eV": -1.5}, "O 2p": {"electrons_per_atom": 5.1, "centre_eV": -1.61, "lower_mark_eV": -4.3, "upper_mark_eV": -0.2}}, "shares_within_0.3_eV_of_the_valence_band_top_percent": {"O 2p": 97, "the rest": 2}, "shares_within_0.3_eV_of_the_conduction_band_bottom_percent": {"O 2p": 50, "Bi 6s": 21, "Ga 4s": 1, "the rest": 28}, "shares_of_the_highest_filled_state_percent": {"O 2p": 98, "the rest": 2}, "shares_of_the_lowest_empty_state_percent": {"O 2p": 45, "Bi 6s": 20, "Ga 4s": 2, "the rest": 34}}, "ground_state": {"method": "r²SCAN", "program": "our DFT code", "energy_above_hull_meV_per_atom": 9, "magnetic_order": "none"}, "run_times": {"this_property": ["Our DFT code, r²SCAN single point with density of states (12 atoms, 180 k-points, 2,028-point k-mesh for the density of states): 67 s on 16 vCPUs (Intel Xeon)."]}}